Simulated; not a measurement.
{"formula": "Ba4InSbO8", "space_group": "Cmmm", "property": "dielectric response", "method": {"name": "r²SCAN perturbation theory, at 0 K", "program": "dft", "known_error": "In our tests against measurements, in r²SCAN, electronic permittivities of main-group and closed-shell compounds were typically 4% too high (65 crystals), and static ones under 20 were 4% off (85, mostly measured at room temperature)."}, "notes": ["The indices and the reflectance, at normal incidence, hold well below the gap and above the vibrations, and the polarisability is by Clausius and Mossotti's relation. A single permittivity is a mean over directions, and the single index and the reflectance follow from the mean electronic permittivity. The principal indices are listed lowest first, and the birefringence is their spread.", "Tensors have x along a and y in the plane of a and b, and a Born tensor is that of the atom at its site's listed position, with a row for each direction of the field. An element's sites are numbered in the structure's order.", "The listed frequencies are harmonic, at Γ and transverse, with each degenerate set given once. Stability away from Γ wasn't calculated.", "The values leave out spin–orbit coupling.", "The remaining notes are on the crystal's structure and ground state.", "The gap in r²SCAN is typically 20 to 30% too narrow, by our tests."], "caution": "Some of these results are doubtful; see the notes after them.", "values": {"static_permittivity": 18.9, "electronic_permittivity": 3.97, "ionic_permittivity": 14.9, "refractive_index": 1.99, "principal_refractive_indices": [1.981, 1.983, 2.015], "birefringence": 0.034, "reflectance_below_the_gap": 0.11, "electronic_polarisability_Å3_per_formula_unit": 27.6, "static_permittivity_tensor": [[21.3, 0, 0], [0, 12.9, 0], [0, 0, 22.5]], "electronic_permittivity_tensor": [[3.93, 0, 0], [0, 4.06, 0], [0, 0, 3.92]], "born_charges_e": [{"site": "Ba1", "mean": 2.67, "tensor": [[2.5, 0, 0], [0, 2.97, 0], [0, 0, 2.55]]}, {"site": "Ba2", "mean": 2.69, "tensor": [[2.65, 0, 0], [0, 2.86, 0], [0, 0, 2.57]]}, {"site": "In", "mean": 3.43, "tensor": [[3.59, 0, 0], [0, 3.05, 0], [0, 0, 3.67]]}, {"site": "Sb", "mean": 4.6, "tensor": [[4.85, 0, 0], [0, 4.22, 0], [0, 0, 4.73]]}, {"site": "O1", "mean": -2.39, "tensor": [[-2.16, 0, 0], [0, -2.87, 0], [0, 0, -2.16]]}, {"site": "O2", "mean": -2.31, "tensor": [[-2.02, 0, 0], [0, -2.92, 0], [0, 0, -2.0]]}, {"site": "O3", "mean": -2.34, "tensor": [[-2.6, 0, -0.54], [0, -1.83, 0], [-0.55, 0, -2.58]]}], "infrared_active_frequencies_cm-1": [84, 91, 103, 118, 122, 154, 186, 192, 199, 206, 208, 257, 260, 339, 343, 353, 485, 520, 622, 623], "permittivity_that_each_adds": [0.72, 2.27, 0.0, 2.53, 1.52, 1.68, 0.0, 0.02, 0.07, 1.68, 1.45, 0.33, 0.43, 0.35, 0.3, 0.9, 0.17, 0.18, 0.16, 0.16], "other_optical_frequencies_cm-1": [65, 81, 93, 95, 121, 126, 143, 154, 164, 212, 220, 268, 349, 351, 378, 449, 528, 531, 710], "highest_polar_longitudinal_frequency_cm-1": 678}, "structure": {"cell": {"a": 5.903, "b": 13.291, "c": 5.919}, "sites": [["Ba", "4i", 0, 0.3538, 0], ["Ba", "4j", 0, 0.1457, 0.5], ["In", "2a", 0, 0, 0], ["Sb", "2c", 0.5, 0, 0.5], ["O", "4i", 0, 0.1598, 0], ["O", "4j", 0, 0.348, 0.5], ["O", "8o", 0.2608, 0, 0.2641]], "relaxed_in": "r²SCAN", "starting_structure": "a calculated one from the Materials Project"}, "ground_state": {"method": "r²SCAN", "program": "dft", "energy_above_hull_meV_per_atom": 0, "magnetic_order": "none"}, "notes_on_the_results": {"notes": ["The k-mesh may be coarse for the vibrations. It wasn't refined further, since a small error in their forces would change the static permittivity by under 4%.", "Of the 14.9 that the ions add to the mean permittivity, 2.53 comes from the vibration at 118 cm⁻¹ (kinetic energy 40% Ba, 25% In, 24% O and 10% Sb), 2.27 from that at 91 cm⁻¹ (77% Ba and 16% O) and 1.68 from that at 206 cm⁻¹ (53% O and 43% In). The lowest vibration that adds 0.1 or more is at 84 cm⁻¹ (91% Ba), and adds 0.72. The polar vibrations' mean frequency, weighted by what each adds and taken over inverse squares, is 134 cm⁻¹.", "The lowest optical vibration's kinetic energy is 68% Ba and 32% O, and the highest one's 100% O.", "The structure's symmetry forbids piezoelectricity."]}, "run_times": {"this_property": ["r²SCAN DFPT Γ-point phonons, permittivity and Born charges with their ground state (14 atoms, 36 k-points, further k-points of its own for the field's response): 1.8 min on 4 vCPUs (Intel Xeon Platinum 8488C)."]}}